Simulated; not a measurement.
{"formula": "Cr2RuC", "space_group": "R3m", "property": "Mössbauer parameters", "of": {"nucleus": "99Ru"}, "method": {"name": "r²SCAN", "program": "dft", "known_error": "In our tests its isomer shifts missed 11 measured ones by 0.06 mm/s on average, of a range of 1.9."}, "notes": ["The parameters are for atoms at rest. Velocities are for the γ ray of 89.4 keV. The coupling is eQVzz, for the excited level's tabulated quadrupole moment Q of +231 mb (Stone, IAEA, INDC(NDS)-0833, 2021).", "The hyperfine field rests on the calculated magnetic order, leaves out its orbital and dipolar parts, which can be as large, and isn't given as a value. In our tests on two oxides, with parallel spins, it was 0.9 and 2.9 times the measured one.", "The isomer shift is against Ru metal, from the density at the nucleus by a straight line that is fitted to the measured shifts of 11 sites. Four of those are complex ions, which we calculated in salts of our own choice. We haven't compared this nucleus's calculated couplings with measured ones.", "The gradients are those of the magnetic state, whose order, uneven filling of the orbitals or slight distortion can give a site a gradient or an asymmetry that the structure's symmetry forbids.", "The remaining notes are on the crystal's structure and ground state.", "r²SCAN puts the magnetic metals Cr, Fe and Co too low in energy beside many of their compounds, so one that has been made can seem unstable, most of all where that element is among its competing phases.", "r²SCAN can give a metal moments that are too large, or that the real one lacks, and can choose the wrong order."], "caution": "The crystal's structure or ground state is in some doubt; see the notes after the results.", "values": {"sites": {"Ru": {"isomer_shift_mm_per_s": 0.02, "quadrupole_coupling_mm_per_s": -0.26, "Vzz_1e21_V_per_m2": -3.36, "asymmetry": 0.08, "Vzz_axis": "along c", "contact_hyperfine_field_T": null}}}, "structure": {"cell": {"a": 2.782, "c": 19.197}, "sites": [["Cr", "3a", 0, 0, 0], ["Cr", "3a", 0, 0, 0.2164], ["Ru", "3a", 0, 0, 0.4411], ["C", "3a", 0, 0, 0.6064]], "relaxed_in": "r²SCAN", "starting_structure": "a calculated one from the Alexandria database"}, "ground_state": {"method": "r²SCAN", "program": "dft", "energy_above_hull_meV_per_atom": 70, "magnetic_order": "antiferromagnetic"}, "notes_on_the_results": {"notes": ["At Ru the calculation gives a contact hyperfine field of size 1.1 T.", "By Löwdin's projections, Ru's d orbitals hold 7.21 electrons, and dxy + dx²−y² − (dxz + dyz)/2 − dz² is −0.13, with z along the axis of Vzz. These counts move charge from anions to cations, so they compare only between sites with like neighbours, and to about 0.03 electron. A positive imbalance makes Vzz more positive, but uneven p orbitals, which aren't counted, often outweigh it.", "The remaining notes are on the crystal's structure and ground state.", "In its magnetic order, a distortion strains the crystal by up to 0.2% and shifts atoms by up to 0.01 Å, which is averaged out in the structure that is given."]}, "run_times": {"this_property": ["r²SCAN single point with electric field gradients, 2 runs (8 atoms, spin-polarised): 1.7 min (2,080 k-points) and 3.0 min (4,320 k-points) on 16 vCPUs (AMD EPYC).", "r²SCAN single point (8 atoms, 1,050 k-points, spin-polarised): 58 s on 16 vCPUs (AMD EPYC).", "Together these used 90 vCPU-minutes."]}}